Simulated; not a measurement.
{"formula": "C12H13NO3", "space_group": "P2_1", "property": "Bader charges", "method": {"name": "r²SCAN+rVV10, with Bader's analysis of the density", "program": "our DFT code", "known_error": "In our tests on over 100 crystals, our DFT code's and VASP's mean charges of an element differed by 0.01 e in the median, and by about 0.3 e at most, in perchlorates, where our DFT code's match a calculation with all the electrons."}, "notes": ["Sites are numbered by element in the order of the structure's list, and are given only where an element's atoms differ by 0.05 e or more.", "A Bader charge is not an oxidation state: in a salt it's usually smaller, and in an alloy it also counts how the atoms share the space.", "Our own script averages the atoms' charges, and gives any maximum of the density on a bond between two like atoms of a non-metal or metalloid to those atoms.", "The remaining notes are on the crystal's structure and ground state.", "In a crystal of molecules, the gap in r²SCAN+rVV10 was typically 35 to 45% narrower than by G₀W₀ in our tests."], "values": {"mean_charges_e": {"C": 0.31, "H": 0.09, "O": -1.21, "N": -1.31}, "charges_of_unlike_sites_e": {"C1": -0.01, "C2": -0.03, "C3": -0.03, "C4": 0.45, "C5": -0.05, "C6": -0.05, "C7": 1.5, "C8": -0.02, "C9": -0.04, "C10": 1.64, "C11": 0.41, "C12": -0.01, "H1": 0.03, "H2": 0.03, "H3": 0.02, "H4": 0.05, "H5": 0.09, "H6": 0.04, "H7": 0.07, "H8": 0.5, "H9": 0.06, "H10": 0.08, "H11": 0.06, "H12": 0.08, "H13": 0.09, "O1": -1.13, "O2": -1.25, "O3": -1.25}, "mean_basin_volumes_Å3": {"C": 9.1, "H": 6.0, "O": 17.1, "N": 13.5}}, "structure": {"cell": {"a": 8.174, "b": 5.08, "c": 12.363, "beta": 99.88}, "sites": [["C", "2a", 0.0275, 0, 0.1281], ["C", "2a", 0.132, 0.7226, 0.6283], ["C", "2a", 0.1581, 0.6807, 0.5217], ["C", "2a", 0.1869, 0.8838, 0.104], ["C", "2a", 0.2034, 0.9383, 0.6878], ["C", "2a", 0.2542, 0.8565, 0.4727], ["C", "2a", 0.2786, 0.7986, 0.3587], ["C", "2a", 0.3, 0.1134, 0.6393], ["C", "2a", 0.3247, 0.0747, 0.532], ["C", "2a", 0.3454, 0.1619, 0.0149], ["C", "2a", 0.3446, 0.9568, 0.1872], ["C", "2a", 0.4104, 0.1969, 0.1353], ["H", "2a", -0.0112, 0.8942, 0.1961], ["H", "2a", 0.0711, 0.4768, 0.9425], ["H", "2a", 0.0405, 0.2091, 0.1488], ["H", "2a", 0.055, 0.5864, 0.6644], ["H", "2a", 0.1036, 0.5131, 0.475], ["H", "2a", 0.1747, 0.6713, 0.0938], ["H", "2a", 0.1853, 0.9708, 0.7717], ["H", "2a", 0.3048, 0.1918, 0.3231], ["H", "2a", 0.3547, 0.2827, 0.685], ["H", "2a", 0.3593, 0.3787, 0.1636], ["H", "2a", 0.4001, 0.2132, 0.4953], ["H", "2a", 0.4326, 0.7954, 0.1888], ["H", "2a", 0.455, 0.7138, 0.8502], ["O", "2a", 0.2207, 0.9843, 0.9997], ["O", "2a", 0.2646, 0.5722, 0.3204], ["O", "2a", 0.3875, 0.2726, 0.9379], ["N", "2a", 0.3164, 1.0029, 0.2979]], "relaxed_in": "r²SCAN+rVV10", "starting_structure": "a measured one from the Crystallography Open Database"}, "ground_state": {"method": "r²SCAN+rVV10", "program": "our DFT code", "energy_above_hull_meV_per_atom": 158, "magnetic_order": "none"}, "notes_on_the_results": {"notes": ["The remaining notes are on the crystal's structure and ground state.", "Its volume ends 5% smaller than in the measured structure from which it began. The calculation leaves out thermal and zero-point expansion."]}, "run_times": {"this_property": ["Our DFT code, r²SCAN+rVV10 single point with Bader charges (58 atoms, 80 k-points): 37 s on 16 vCPUs (Intel Xeon)."]}}